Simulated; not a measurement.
{"formula": "Ag2ZnSnS4", "space_group": "I-42m", "property": "core-level shift in X-ray photoemission", "of": {"line": "Sn 3d", "reference": "white tin, in space group 141"}, "method": {"name": "r²SCAN without spin–orbit coupling, with a core electron taken out of one atom in a supercell of 64 atoms, and the valence electrons relaxed (ΔSCF). Our own script subtracts the reference crystal's result", "program": "VASP 6.6.1, with our DFT code and pydefect 0.10.1 for a charged supercell's images", "known_error": "In our tests on 31 lines of mostly covalent crystals with a gap and no oxygen or halogen, it missed the measured shifts by 0.3 eV on average, usually too high, and by about 0.9 in diamond, AlN and ZnS, while in ionic oxides most shifts were about 1 eV too high."}, "notes": ["The hole leaves the supercell charged. The screening part includes a correction of +0.26 eV for its periodic images, with the electrons' permittivity of 6.8 to 7.1 that our DFT code gives in r²SCAN.", "Counted from the valence band's top, as the known error's measurements of such crystals are too, a shift tells as much of that top as of the atom's charge. Counted from the Fermi level, as most spectra are, the line would lie higher by up to that top's real distance from the conduction band. The top is r²SCAN's, whose error differs between kinds of state, so a small shift between two crystals with unlike tops may be the functional's.", "A positive shift is a higher binding energy than the reference's. The initial-state part is from the level's depth in the ground state, and the screening part is positive where the hole is screened less well than in the reference. Satellites, vibrations and surfaces are left out.", "The level's depth is from the crystal's own cell, and the screening part from two runs of the supercell with the same settings, with the hole and without. There the hole's atom is a species of its own, and the others may have softer PAW files.", "The reference was calculated at its measured structure.", "The remaining notes are on the crystal's structure and ground state.", "A real form can lie above another if it is made at high pressure or temperature. DFT can also misrank two forms, as r²SCAN puts rutile above anatase, and hcp Co above bcc.", "r²SCAN puts Cu's and Ag's filled d levels too high, so such a compound's gap is typically 0.6 to 1.1 eV too narrow, and can close."], "caution": "The crystal's structure or ground state is in some doubt; see the notes after the results.", "values": {"binding_energy_from_the_valence_band_top_eV": 486.15, "binding_energy_shift_eV": 1.25, "initial_state_part_eV": 0.35, "screening_part_eV": 0.9, "counted_from": "the valence band's top", "reference_counted_from": "the Fermi level"}, "structure": {"cell": {"a": 5.48, "c": 12.211}, "sites": [["Ag", "4d", 0, 0.5, 0.25], ["Zn", "2a", 0, 0, 0], ["Sn", "2b", 0, 0, 0.5], ["S", "8i", 0.2443, 0.2443, 0.1145]], "relaxed_in": "r²SCAN", "starting_structure": "a calculated one from the Materials Project"}, "ground_state": {"method": "r²SCAN", "program": "our DFT code", "energy_above_hull_meV_per_atom": 20, "magnetic_order": "none"}, "notes_on_the_results": {"notes": ["The remaining notes are on the crystal's structure and ground state.", "The crystal lies 20 meV per atom above another structure of this formula, one from Alexandria in space group I-4."]}, "run_times": {"this_property": ["Our DFT code, r²SCAN DFPT permittivity and Born charges with their ground state (8 atoms, 200 k-points, 960-point non-uniform k-mesh for the field's response in a reduced basis): 9.3 min on 16 vCPUs (AMD EPYC).", "pydefect, image-charge correction: 2 s on 4 vCPUs (Intel Xeon).", "Its runs, timed or not, include those on its reference."]}}